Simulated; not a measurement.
{"formula": "Ca7Mg", "space_group": "Fm-3m", "property": "orbital make-up of the electronic states", "method": {"name": "r²SCAN, with Löwdin's projections of the states", "program": "our DFT code", "known_error": "In our tests on 61 crystals, our DFT code and VASP agreed within 0.05 eV on a centre and 1 point on a share nine times in ten, but another choice of orbitals often changes a share by 10 to 60% of itself, and typically moves a centre by 0.1 eV, or by 0.3 for an early metal's d and 0.7 for a metal's p."}, "notes": ["Our DFT code projects the states on free atoms' orbitals, made orthogonal by Löwdin's method, and our own script averages over energy, so counts and shares are approximate.", "Densities of states are of both spins, and are converged to about 5%, except beside narrow peaks and in dips. Those at the Fermi level are averaged over about 0.1 eV, so beside a steep edge they take in its tail.", "The rest of the states lies in shells that aren't named, such as most elements' outer s, or in no orbital, as between the atoms. Most metals' empty p shells aren't projected on, so their neighbours' counts and shares take in part of that weight.", "The empty d shell of Ca is projected on for the shares, and not for the counts.", "The d shell of Ca is wide enough to take in part of the neighbours' states, so its weight at the Fermi level can be too high."], "caution": "The crystal's structure or ground state is in some doubt; see the notes after the results.", "values": {"states_at_the_fermi_level_per_eV_per_atom": 1.16, "mean_states_per_eV_per_atom_in_ranges_from_the_fermi_level": {"−1.5 to 0 eV": 0.75, "−0.3 to 0 eV": 1.12, "0 to 0.3 eV": 1.02, "0 to 1.5 eV": 1.48}, "shares_at_the_fermi_level_percent": {"Ca 3d": 69, "the rest": 31}, "states_at_the_fermi_level_per_eV_per_atom_of_its_element": {"Ca 3d": 0.91}}, "structure": {"cell": {"a": 10.879}, "sites": [["Ca", "4a", 0, 0, 0], ["Ca", "24d", 0, 0.25, 0.25], ["Mg", "4b", 0.5, 0.5, 0.5]], "relaxed_in": "r²SCAN", "starting_structure": "a calculated one from the Alexandria database"}, "ground_state": {"method": "r²SCAN", "program": "our DFT code", "energy_above_hull_meV_per_atom": 47, "magnetic_order": "none"}, "notes_on_the_results": {"notes": ["This analysis names no shell of its elements.", "Within 1.5 eV of the Fermi level the density of states, per eV and atom and averaged over about 0.1 eV, is highest (2.24) at +1.25 eV. Within 1.5 eV of the Fermi level it is lowest (0.50) at −1.40 eV.", "The remaining notes are on the crystal's structure and ground state.", "Another structure of this formula, one from Alexandria in space group I4/mmm, lies 20 meV per atom below the crystal."]}, "run_times": {"this_property": ["Our DFT code, r²SCAN single point with density of states (8 atoms, 6×6×6 k-mesh, 11×11×11 k-mesh for the density of states): 22 s on 4 vCPUs (AMD EPYC)."]}}